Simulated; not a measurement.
{"formula": "C9H9NO5S", "space_group": "P-1", "property": "refractive index and optical absorption", "method": {"name": "r²SCAN+rVV10 by independent particles, moved to HSE06's gap, without excitons, local fields, phonons or spin–orbit coupling", "program": "dft", "known_error": "In our tests on three crystals of molecules or rare-gas atoms the refractive index was 6 to 9% too high, partly because their relaxed cells are denser than the measured ones."}, "notes": ["Local fields, which are strong in a molecule or a molecular ion, would lower the index most along its bonds, and can halve the birefringence, though they hardly changed a carbonate's.", "The onsets rest on HSE06's gap, which is too narrow in such crystals, and leave out excitons, which lower a real edge and so take back much of that error, or reverse it. In our two tests, that gap lay 0.3 and 0.4 eV above the measured edge of absorption.", "Coordinates of k are in the reciprocal axes of the conventional cell.", "The remaining notes are on the crystal's structure and ground state.", "In a crystal of molecules, the gap in r²SCAN+rVV10 was typically 35 to 45% narrower than by G₀W₀ in our tests."], "structure": {"cell": {"a": 7.374, "b": 8.368, "c": 8.37, "alpha": 113.36, "beta": 96.08, "gamma": 97.83}, "sites": [["C", "2i", 0.0634, 0.1808, 0.2728], ["C", "2i", 0.1419, 0.145, 0.411], ["C", "2i", 0.201, 0.4851, 0.4249], ["C", "2i", 0.2281, 0.657, 0.43], ["C", "2i", 0.2509, 0.2814, 0.5582], ["C", "2i", 0.2847, 0.4558, 0.569], ["C", "2i", 0.3397, 0.7955, 0.5735], ["C", "2i", 0.3987, 0.6008, 0.7145], ["C", "2i", 0.4256, 0.767, 0.7157], ["H", "2i", 0.0278, 0.9201, 0.8439], ["H", "2i", 0.0311, 0.363, 0.1771], ["H", "2i", 0.1139, 0.0098, 0.3982], ["H", "2i", 0.2227, 0.2541, 0.9434], ["H", "2i", 0.3134, 0.2574, 0.6677], ["H", "2i", 0.3802, 0.1569, 0.88], ["H", "2i", 0.3617, 0.9269, 0.5757], ["H", "2i", 0.4647, 0.5771, 0.8229], ["H", "2i", 0.5154, 0.8777, 0.826], ["O", "2i", 0.1063, 0.7404, 0.0369], ["O", "2i", 0.1314, 0.6829, 0.2952], ["O", "2i", 0.2578, 0.1395, 0.9101], ["O", "2i", 0.2804, 0.5137, 0.0463], ["O", "2i", 0.4095, 0.8266, 0.2254], ["N", "2i", 0.0934, 0.3449, 0.2833], ["S", "2i", 0.2439, 0.6903, 0.1347]], "relaxed_in": "r²SCAN+rVV10", "starting_structure": "a measured one from the Crystallography Open Database"}, "values": {"refractive_index_at_long_wavelengths": 1.81, "electronic_permittivity": 3.29, "refractive_index_at_589_nm": 1.88, "refractive_index_at_589_nm_by_polarisation": {"at 28° from a": 1.56, "at 32° from c": 1.94, "at 41° from b": 2.1}, "birefringence_at_long_wavelengths": 0.449, "birefringence_at_589_nm": 0.533, "abbe_number": 15, "onset_of_direct_absorption_at_1_per_μm_eV": 3.56, "onset_above_band_gap_eV": 0.07, "onset_of_direct_absorption_at_10_per_μm_eV": 3.67, "direct_absorption_at_589_nm_per_μm": 0, "efficiency_of_an_ideal_solar_cell_0.5_μm_thick_by_direct_absorption_percent": 1.1}, "ground_state": {"method": "r²SCAN+rVV10", "program": "dft", "energy_above_hull_meV_per_atom": 201, "magnetic_order": "none"}, "notes_on_the_results": {"notes": ["Every transition is moved up by 0.71 eV, which makes the least direct gap 3.49 eV, as in HSE06. That is also its band gap.", "The transition across r²SCAN+rVV10's least direct gap, at the zone-boundary point k = (0.5, −0.5, 0), is forbidden or nearly so: its Kane energy 2|p|²/m is under 0.01 eV. The first transition at that point whose mean Kane energy is 1 eV or more lies 1.28 eV higher.", "Some polarisation reaches 1 per μm at 3.51 eV, and at 4.11 eV all of them do, a spread of 0.60 eV. The first polarisation lies at 17° from c and the last at 42° from a, 48° apart.", "Up to 10 eV, the mean ε₂, smoothed by 0.1 eV, has 7 peaks, of which the lowest in energy and the most prominent are 2.1 at 3.8 eV, 4.6 at 5.2 eV, 3.6 at 5.8 eV and 1.0 at 8.3 eV.", "The remaining notes are on the crystal's structure and ground state.", "Its volume ends 6% smaller than in the measured structure from which it began. The calculation leaves out thermal and zero-point expansion."]}, "run_times": {"this_property": ["HSE06 single point with band energies (50 atoms, 3×3×3 k-mesh, bands at 7 k-points): 25 s on 32 vCPUs (AMD EPYC).", "r²SCAN+rVV10 single point with independent-particle optics (50 atoms, 36 k-points, 202 bands, k·p interpolation between the k-points): 30 s on 16 vCPUs (AMD EPYC).", "r²SCAN+rVV10 single point with independent-particle optics (50 atoms, 36 k-points, 1 k-point for the optics, 69 empty bands): 25 s on 16 vCPUs (AMD EPYC).", "Together these used 28 vCPU-minutes."]}}